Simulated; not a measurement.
{"formula": "Pd7AgSb2", "space_group": "I4/mmm", "property": "electric field gradients and quadrupole couplings", "method": {"name": "r²SCAN", "program": "our DFT code", "known_error": "In our tests on 74 crystals, 83 quadrupole couplings of various elements lay typically 10% from the measured ones, and within 25% four times in five, though small ones can be far off."}, "notes": ["The gradients are for atoms at rest. Vzz is the tensor's principal value of largest size. A coupling is the size of eQVzz/h, for the isotope's tabulated quadrupole moment Q (Stone, IAEA, INDC(NDS)-0833, 2021). A site's number counts its element's sites in the structure's order.", "Spin–orbit coupling is left out, which can move the gradients at and beside Sb. In our tests it moved some heavy elements' by next to nothing, and Bi's in Bi₂Se₃ by over half."], "caution": "Some of these results are doubtful; see the notes after them.", "structure": {"cell": {"a": 4.02, "c": 21.909}, "sites": [["Pd", "2a", 0, 0, 0], ["Pd", "4d", 0, 0.5, 0.25], ["Pd", "8g", 0, 0.5, 0.0907], ["Ag", "2b", 0, 0, 0.5], ["Sb", "4e", 0, 0, 0.1678]], "relaxed_in": "r²SCAN", "starting_structure": "a calculated one from the Alexandria database"}, "values": {"sites": {"Pd1": {"Vzz_1e21_V_per_m2": -2.1, "asymmetry": 0.0, "isotope": "105Pd", "quadrupole_coupling_size_MHz": 33.6, "highest_NQR_line_MHz": 10.1}, "Pd2": {"Vzz_1e21_V_per_m2": 4.97, "asymmetry": 0.0, "isotope": "105Pd", "quadrupole_coupling_size_MHz": 79.3, "highest_NQR_line_MHz": 23.8}, "Pd3": {"Vzz_1e21_V_per_m2": 4.19, "asymmetry": 0.52, "isotope": "105Pd", "quadrupole_coupling_size_MHz": 66.9, "highest_NQR_line_MHz": 19.2}, "Ag": {"Vzz_1e21_V_per_m2": 0.57, "asymmetry": 0.0}, "Sb": {"Vzz_1e21_V_per_m2": -7.96, "asymmetry": 0.0, "Vzz_axis": "along c", "isotope": "121Sb", "quadrupole_coupling_size_MHz": 104, "highest_NQR_line_MHz": 31.3}}}, "ground_state": {"method": "r²SCAN", "program": "our DFT code", "energy_above_hull_meV_per_atom": 76, "magnetic_order": "none"}, "notes_on_the_results": {"notes": ["By Löwdin's projections, Sb's p orbital along the axis of Vzz holds 1.15 electrons, and the two across it 1.06 each on average. These counts move charge from anions to cations, so they compare only between sites with like neighbours, and to about 0.03 electron. In our tests an imbalance of under 0.2 electron followed the gradient poorly.", "The gradient at Pd1, Pd2 and Pd3 is what is left of large parts that cancel. In our repeats of gradients over 0.3 × 10²¹ V/m² that passed our other checks, our DFT code's and VASP's sizes differed by over a quarter at 3 of 36 sites of Pd and 12 of 55 of Pt.", "At Pd1, Pd2, Pd3 and Ag, a coarser mesh of k-points may change the gradient by up to a quarter, or by 0.04 × 10²¹ V/m² where it is small."]}, "run_times": {"this_property": ["Our DFT code, r²SCAN single point with electric field gradients (10 atoms, 2,304 k-points): 23 s on 16 vCPUs (Intel Xeon).", "Our DFT code, r²SCAN single point with electric field gradients (10 atoms, 1,024 k-points): 49 s on 4 vCPUs (Intel Xeon).", "Our DFT code, r²SCAN single point (10 atoms, 576 k-points): 48 s on 4 vCPUs (Intel Xeon).", "Together these used 13 vCPU-minutes."]}}